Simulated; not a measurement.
{"formula": "GdCI", "space_group": "C2/m", "property": "Mössbauer parameters", "of": {"nucleus": "155Gd"}, "method": {"name": "r²SCAN+rVV10", "program": "dft", "known_error": "In our tests its isomer shifts missed 17 measured ones by 0.02 mm/s on average, of a range of 0.7."}, "notes": ["The parameters are for atoms at rest. Velocities are for the γ ray of 86.5 keV. The coupling is eQVzz, for the ground level's tabulated quadrupole moment Q of +1270 mb (Stone, IAEA, INDC(NDS)-0833, 2021).", "The isomer shift is against a source in SmPd₃, from the density at the nucleus by a straight line that is fitted to the measured shifts of 17 sites. Thirteen of those sites are in closely related silicides, and none is in an oxide. In our tests on three metals, Vzz was 0.4 to 1.6 times the measured one.", "Spin–orbit coupling is left out, which can move the gradients at and beside Gd and I. In our tests it moved some heavy elements' by next to nothing, and Bi's in Bi₂Se₃ by over half.", "The gradients are those of the magnetic state, whose order, uneven filling of the orbitals or slight distortion can give a site a gradient or an asymmetry that the structure's symmetry forbids.", "The remaining notes are on the crystal's structure and ground state.", "A non-collinear magnetic order, of which none was calculated, may be lower.", "Without a U, r²SCAN+rVV10 can turn an insulating oxide or halide with moments into a metal."], "caution": "The crystal's structure or ground state is in some doubt; see the notes after the results.", "values": {"sites": {"Gd": {"isomer_shift_mm_per_s": 0.59, "quadrupole_coupling_mm_per_s": -5.33, "Vzz_1e21_V_per_m2": -12.1, "asymmetry": 0.34, "Vzz_axis": "towards a neighbouring C"}}}, "structure": {"cell": {"a": 7.299, "b": 3.943, "c": 10.513, "beta": 93.78}, "sites": [["Gd", "4i", 0.1437, 0, 0.1332], ["C", "4i", 0.4234, 0, 0.03], ["I", "4i", 0.1742, 0, 0.6662]], "relaxed_in": "r²SCAN+rVV10", "starting_structure": "a calculated one, made by putting other elements into a structure from the Materials Project or the Crystallography Open Database and relaxing it with the learned potential PET-OMat"}, "ground_state": {"method": "r²SCAN+rVV10", "program": "dft", "energy_above_hull_meV_per_atom": 0, "magnetic_order": "antiferromagnetic"}, "notes_on_the_results": {"notes": ["No hyperfine field is given, since in our tests at Eu and Gd its contact part was 3 to 8 times the whole measured field.", "The remaining notes are on the crystal's structure and ground state.", "r²SCAN+rVV10 can choose the wrong magnetic order in a metal."]}, "run_times": {"this_property": ["r²SCAN+rVV10 single point with electric field gradients, 2 runs (12 atoms, spin-polarised): 34 s (320 k-points) and 61 s (756 k-points) on 16 vCPUs (AMD EPYC)."]}}